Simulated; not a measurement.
{"formula": "CuScAs2O7", "space_group": "C2", "property": "a calculation that gave no result", "of": {"calculation": "a switching path"}, "method": {"name": "a switching path, for the crystal as relaxed in r²SCAN", "program": "The DFT code for the ground state"}, "notes": ["The remaining notes are on the crystal's structure and ground state.", "r²SCAN binds monovalent Cu in oxides too weakly against divalent Cu and the metal, by about 0.1 eV for each Cu atom in our test against measurement. So it makes Cu₂O unstable against CuO and Cu, though the real one is stable.", "r²SCAN puts Cu's and Ag's filled d levels too high, so such a compound's gap is typically 0.8 to 1.5 eV too narrow, and can close."], "structure": {"cell": {"a": 6.86, "b": 8.476, "c": 4.922, "beta": 103.93}, "sites": [["Cu", "2a", 0, 0, 0], ["Sc", "2a", 0, 0.6251, 0], ["As", "4c", 0.2104, 0.2865, 0.4104], ["O", "2b", 0, 0.2044, 0.5], ["O", "4c", 0.1155, 0.8075, 0.2853], ["O", "4c", 0.1559, 0.4624, 0.2656], ["O", "4c", 0.246, 0.1485, 0.1795]], "relaxed_in": "r²SCAN", "starting_structure": "a calculated one from the Open Quantum Materials Database"}, "ground_state": {"method": "r²SCAN", "program": "dft", "energy_above_hull_meV_per_atom": 60, "magnetic_order": "none"}, "notes_on_the_results": {"notes": ["The polarisation would be the change from a reference, a non-polar structure halfway to the reversed crystal, and each near one that DFT was given couldn't be relaxed, or changed too far as it relaxed. The search went on to far references, which take a large shear, or a shift of over 1.2 Å for some atom or 0.56 Å as a root mean square. Their paths' values are printed only for comparison, since a real crystal may well not switch by so long a route. A far one, in space group C2/m, lies 177 meV per atom above the crystal. Its unrelaxed path's barrier is 741 meV per atom, and it carries 114 μC/cm². A far one, in space group P-1, lies 407 meV per atom above the crystal. It gives no polarisation, since it has no gap, or one under 0.15 eV, in r²SCAN (whose gaps are usually too narrow). Of three far references that were found, DFT was given only the two that a learned potential, PET-OMat, chose after relaxing each itself. No value here is the potential's."]}, "run_times": {"this_calculation": ["r²SCAN relaxation, 8 runs (11 atoms): from 7 s (128 k-points, 2 steps) to 32 s (360 k-points, 7 steps) on 16 vCPUs (AMD EPYC), summing to 2.2 min.", "The learned potential PET-OMat, screening of polarisation-switching paths (11 atoms, 3 paths): 11 s on 4 vCPUs (Intel Xeon).", "r²SCAN single point (11 atoms, 800 k-points): 16 s on 16 vCPUs (AMD EPYC).", "r²SCAN single point with band energies (11 atoms, 75 k-points, bands at 125 k-points): 11 s on 16 vCPUs (AMD EPYC).", "r²SCAN single point with band energies, 3 runs (11 atoms, 75 k-points): from 9 s to 13 s (both of those: bands at 15 k-points) on 4 vCPUs (AMD EPYC), summing to 35 s.", "r²SCAN single point with Berry-phase polarisation, 10 runs (11 atoms, 576 k-points): 14 to 22 s each on 16 vCPUs (AMD EPYC), summing to 2.7 min.", "Together these used 89 vCPU-minutes."]}}